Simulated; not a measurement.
{"formula": "NbPS", "space_group": "Immm", "property": "surface energy and work function", "of": {"face": "(0 1 1)", "termination": "S, with P at 0.11 Å beneath it as cut"}, "method": {"name": "r²SCAN on a slab", "program": "dft", "known_error": "In our r²SCAN tests, work functions were 0.2 eV too low on average and up to 0.7 (37 faces of 16 crystals), and five elements' mean surface energies within 21% of measurement; compounds' are untested."}, "notes": ["The surface stress is rough: in our test on one face of a metal, it went from 0.8 to 1.9 N/m with the mesh and the thickness.", "The cut breaks 8.9 Nb–S (2.59 Å) and 4.5 P–P (2.24 Å) bonds per nm², for the two new faces together.", "The slab is bare and stoichiometric. A learned potential (PET-OMat) chose its cut and starting positions, from which r²SCAN relaxed it. A reconstruction may have been missed, and no other thickness was tried."], "values": {"surface_energy_J_per_m2": 0.44, "work_function_eV": 5.32, "tensile_surface_stress_averaged_over_directions_N_per_m": 3.4, "outer_atoms_move_out_from_slab_middle_A": {"S": 0.11}}, "structure": {"cell": {"a": 3.494, "b": 4.715, "c": 11.91}, "sites": [["Nb", "4i", 0, 0, 0.3774], ["P", "4g", 0, 0.2378, 0], ["S", "4j", 0.5, 0, 0.2136]], "relaxed_in": "r²SCAN", "starting_structure": "a measured one from the Crystallography Open Database", "slab": {"atoms": 24, "thickness_A": 17.5, "surface_cell": {"a": 3.49, "b": 6.64, "gamma": 74.7}}}, "ground_state": {"method": "r²SCAN", "program": "dft", "energy_above_hull_meV_per_atom": 42, "magnetic_order": "none"}, "run_times": {"this_property": ["The learned potential PET-OMat, first guess at the structure, which DFT may not use (6 atoms): 8 s on 4 vCPUs (Intel Xeon).", "The learned potential PET-OMat, screening and relaxations of candidate slabs, 3 runs (at most 112 atoms): from 24 s (1 face) to 2.3 min (13 faces) on 16 vCPUs, summing to 3.3 min.", "r²SCAN relaxation in a fixed cell, 3 runs (cell with vacuum, 6 steps): from 18 s (18 atoms, 88 k-points) to 38 s (24 atoms, 66 k-points) on 16 vCPUs (AMD EPYC), summing to 85 s.", "r²SCAN single point, 6 runs: from 15 s (18 atoms, 192 k-points, cell with vacuum) to 36 s (6 atoms, 2,160 k-points) on 16 vCPUs, summing to 2.4 min.", "Together these used 1.9 vCPU-hours.", "These runs were for 3 cuts of its faces together."]}}